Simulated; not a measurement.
{"formula": "CaGaO(BO3)", "space_group": "Ccc2", "property": "point defect", "of": {"defect": "interstitial H"}, "method": {"name": "HSE06 supercell at one k-point, with the atoms held where r²SCAN left them after a search in PBEsol, and corrected for its size", "program": "VASP 6.6.1, with our DFT code for the band gap and the permittivities, and pydefect 0.10.1 for the correction", "known_error": "Hydrogen's levels were 0.09 eV from measured ones on average in eight semiconductors, though in wide gaps it came out deep where a shallow state is also seen."}, "notes": ["Charges from +1 to −1 were calculated, in a supercell of 84 atoms whose images lie 10.2 Å apart. There, at one mean-value k-point, away from Γ, VASP relaxed eleven defect structures with PBEsol, and then, with r²SCAN, the best at each charge that the defect held. A relaxation stops, often at its first step in the second functional, once it is predicted to gain under 4 meV more in the first or 8 meV in the second, and that gain is counted. One that runs out of steps may have up to 50 meV left. The size correction (after Kumagai and Oba) uses a static permittivity of 5.7 to 8.0 by axis.", "Only its likeliest places were calculated, so a lower one may have been missed. Only the nearest neighbours are listed, so longer bonds may be left out.", "The remaining notes are on the crystal's structure and ground state.", "The gap in r²SCAN is typically 20 to 30% too narrow, by our tests."], "caution": "Some of these results are doubtful; see the notes after them.", "structure": {"cell": {"a": 8.302, "b": 15.485, "c": 5.846}, "sites": [["Ca", "8d", 0.1421, 0.0909, 0], ["Ga", "8d", 0.0178, 0.2941, 0.2731], ["B", "8d", 0.24, 0.3917, 0.5401], ["O", "8d", 0.0368, 0.2288, 0.0182], ["O", "8d", 0.129, 0.0569, 0.5735], ["O", "8d", 0.1528, 0.3701, 0.7333], ["O", "8d", 0.1971, 0.3641, 0.3229]], "relaxed_in": "r²SCAN", "starting_structure": "a measured one from the Crystallography Open Database"}, "values": {"host_band_gap_eV": 5.86, "stable_charges": [1, -1], "transition_levels": [{"charges": "+1/-1", "above_valence_band_eV": 4.49, "below_conduction_band_eV": 1.36}]}, "ground_state": {"method": "r²SCAN", "program": "our DFT code", "energy_above_hull_meV_per_atom": 10, "magnetic_order": "none"}, "notes_on_the_results": {"notes": ["VASP then ran HSE06 on three of the defect's structures and on the perfect cell, with the atoms held. Those are the states that were stable in r²SCAN or might become so, and the hybrid hasn't tested any other charge. The valence-band top is the perfect cell's highest level, moved by r²SCAN's step from its k-point to the true top, and the gap of 5.9 eV is HSE06's by our DFT code.", "As the Fermi level rises through the gap, the defect's charge goes from +1 to −1. (+1/−1) lies 4.49 eV above the valence-band top and 1.36 eV below the conduction-band bottom. It takes more than one electron at once (negative U), and there the charge 0 lies 0.72 eV higher.", "Counting from the valence-band top, the study from r²SCAN's energies, in the same gap, has (+1/−1) at 4.33 eV.", "At a charge of +1, it has 1 O at 1.05 Å. At a charge of −1, it has 2 Ga at 1.82 Å.", "HSE06 often makes so wide a gap too narrow, by a few tenths of an eV or, in the widest, by over 2 eV, so levels may lie further from one edge or both than is given, and one just inside the true gap may be missed."]}, "run_times": {"this_property": ["Our DFT code, r²SCAN single point (28 atoms, 24 k-points): 9 s on 4 vCPUs (Intel Xeon 6975P-C).", "Our DFT code, HSE06 single point with band energies (28 atoms, 24 k-points, bands at 1 k-point): 1.7 min on 16 vCPUs (AMD EPYC).", "Our DFT code, r²SCAN single point with band energies (28 atoms, 48 k-points, bands at 4 k-points): 30 s on 4 vCPUs (AMD EPYC).", "Our DFT code, r²SCAN DFPT Γ-point phonons, permittivity and Born charges with their ground state (28 atoms, 24 k-points, further k-points of its own for the field's response): 82 s on 16 vCPUs (AMD EPYC).", "pydefect, finite-size charge corrections, 13 runs: 2 to 3 s each on 4 vCPUs, summing to 32 s.", "Its runs, timed or not, include those on the perfect crystal, and the semilocal search for the defect's structures."]}}